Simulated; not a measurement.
{"property": "binding of a point defect to a dislocation", "host": "ZnSe", "host_structure": "zinc-blende", "dislocation": "30° Shockley partial", "burgers_vector": "1/6⟨112⟩, 2.31 Å long", "line": "⟨110⟩", "glide_plane": "{111}", "core": "Zn core", "form": "glide set, unreconstructed", "defect": "Cd in place of Zn", "series": ["Substitutes for Zn, and its vacancy, at the 30° Shockley partial (Zn core) in ZnSe, by defect", "Cd in place of Zn at the dislocations of ZnSe, by dislocation"], "definition": "The defect's energy in the perfect crystal less that at its best place found at the core, each over the same cell without it, so that a positive value means attraction. The defect is defined by the atoms added and removed, and may take any shape. The main value has the Fermi level at the middle of each method's own gap, and on each side the charge that HSE06 makes stable there, among those found. The cores' own bands keep their filling.", "cell": "A periodic cell of 576 atoms, 16.0 Å long along the line, has two straight dislocations of opposite sign, joined by a ribbon of intrinsic stacking fault. Each lies 19 Å from the nearest other, and the cell was strained to cancel its mean stress, except along the line. The two cores are chemically unlike, and can carry opposite charges, which shifts each one's electrostatic potential. One dislocation takes the defect.", "method": "Plane-wave PAW DFT in our DFT code, at 0 K, with no vibrations or spin–orbit coupling. Every run has a cutoff of 330 eV (the middle of its fade, and below the program's default for many elements), with our DFT code's larger frozen core for Se, and Gaussian smearing of 0.01 eV. r²SCAN relaxed the structures, at its own lattice. The values in HSE06 and a dielectric-dependent r²SCAN hybrid (15.6% exact exchange, which is 1/ε∞ in r²SCAN) are single points on those. Each supercell's energy follows our DFT code's search for lower electronic states, magnetic ones included. The reference is a perfect supercell of 576 atoms with the same length along the line. Forces are under 0.02 eV/Å, at the k-point (¼, ¼, ¼). Charged cells have Kumagai and Oba's correction, with r²SCAN's static permittivity (a mean of 9.5), and the two cells are aligned by the potential at the atoms farthest from the cores. A charge counts only where our own test finds its carriers bound to the defect, and not spread through the cell or along a core. A carrier that only a hybrid's own relaxation would trap is missed.", "search": "At the core the learned potential PET-MAD made 56 relaxations, from unlike sites and from random leaps. At each charge of the main search another learned potential relaxed 35 starts. DFT relaxed 17 structures: the lowest of those and some sites picked for their strain or bonding, and at other charges its own lowest and some with a bond opened. The perfect crystal was searched likewise, with 4 in DFT.", "known_errors": "This kind of calculation missed its small check against measurements. In Si, r²SCAN binds neutral O 44% and neutral B 90% more strongly than measured, and neutral Au 53% more weakly, though measurements average over sites. A weaker check of sites, mostly against images of nitride alloys, passed with 9 of 10: in eight cases in GaN, AlN and diamond (four from one experiment) r²SCAN puts the solute on the observed side of the core, as its size alone would, and in GaN it picks the dislocation that gathers more Al, but not the one that gathers more Mg. Binding energies in other hosts, and the charge levels, are unchecked. In 15 repeats, a cell with 1.8 times the atoms changed r²SCAN's binding by 0.025 eV (3%) on average, and by up to 0.08 eV (20%) for a charged dopant in GaAs. In 5, a longer line changed it by 0.016 eV (1%) on average. In 29 random cases, two searches from different seeds, one twice as wide and neither with exchanges of atoms, gave main values within 0.05 eV in 25. For a vacancy and an interstitial in SiC they differed by 0.6 and 0.7 eV (19 and 66%). In 6 cases the energy at some charge differed by over 0.1 eV, so the other charges and the levels are less sure. On 67 bindings in 14 semiconductors, r²SCAN in VASP differed by 0.024 eV (2%) on average, and at most by 0.18 eV (43%), for Cu in InP. That leaves out five in which VASP ended in another spin state, and those in which it gave no value. In 58 tests of r²SCAN, PBEsol and RPBE on small cells, these settings gave forces within 0.5% of those at 600 eV with the default cores.", "charge": {"at_the_core": 0, "in_the_perfect_crystal": 0}, "binding_energy_eV": {"r²SCAN": 0.12, "HSE06": 0.11, "dielectric-dependent r²SCAN hybrid": 0.12}, "by_charge": {"+2": {"r²SCAN at the core": "leaves holes in a band", "r²SCAN in the perfect crystal": "leaves holes in a band"}, "0": {"r²SCAN at the core": "4 Se at 2.61–2.68 Å, 0.0 μB", "r²SCAN in the perfect crystal": "4 Se at 2.61 Å, 0.0 μB", "binding_eV": {"r²SCAN": 0.12, "HSE06": 0.11}}, "−1": {"r²SCAN at the core": "4 Se at 2.62–2.67 Å, 1.0 μB, but not stable while the clean core is neutral, so the core itself may hold these carriers", "r²SCAN in the perfect crystal": "not calculated"}, "−2": {"r²SCAN at the core": "4 Se at 2.62–2.67 Å, 0.0 μB, but not stable while the clean core is neutral, so the core itself may hold these carriers", "r²SCAN in the perfect crystal": "leaves electrons in a band"}}, "charge_levels": {"about": "Transitions between the charges that count, in eV above the perfect crystal's valence edge, so with no shallow, hydrogen-like ones. HSE06 has only the charges that r²SCAN makes stable, or nearly so, in or near its gap, at the core or in the crystal. The core's are given only within the window in which the clean core stays neutral, as judged by the clean array's bands and by opening or forming a bond to trap two carriers, with like trials of one.", "r²SCAN": {"crystal's_gap": 1.88, "in_the_perfect_crystal": "none found", "window": [0.57, 1.56], "at_the_core": "none found", "binding_eV_with_the_Fermi_level_at_the_window's_ends": [0.12, 0.17]}, "HSE06": {"crystal's_gap": 2.42, "in_the_perfect_crystal": "none found", "window": [0.62, 2.0], "at_the_core": "none found", "binding_eV_with_the_Fermi_level_at_the_window's_ends": [0.11, 0.15]}}, "by_place": {"about": "r²SCAN's binding at each unlike place that it relaxed, with the charge 0 there and in the perfect crystal.", "columns": ["x from the core's middle (Å)", "y", "the clean site's volume (% over the crystal's)", "nearest atoms", "binding (eV)"], "rows": [[1.8, -3.5, 4.1, "4 Se at 2.61–2.68 Å", 0.12], [-1.8, -3.4, 3.2, "4 Se at 2.61–2.67 Å", 0.11], [3.2, -0.1, -1.0, "4 Se at 2.59–2.68 Å", 0.09], [-9.8, -9.9, 0.0, "4 Se at 2.61–2.62 Å", 0.0, "between the dislocations"], [0.0, 0.1, 14.5, "3 Se at 2.53–2.55 Å", -0.01], [-1.2, 3.3, -2.3, "4 Se at 2.57–2.63 Å", -0.08]]}, "structures_in_r²SCAN": {"about": "Of the main states. Atoms are given in Å from the guest, with z along the line, and at the core y normal to {111}. The crystal's nearest neighbours are 2.45 Å apart. A Löwdin charge depends on its basis, and suits only a comparison of the two places.", "clean_core": {"period_ang": 4.01, "in_8.01_ang_of_line": {"rings_of_3_4_5_or_7_atoms": {}, "atoms_without_their_four_usual_neighbours": {"Zn bonded to 3 Se": 2}}, "shortest_and_longest_bonds_ang": {"Zn–Se": [2.36, 2.52]}, "least_and_greatest_bond_angle_deg": [94, 125]}, "at_the_core": {"ang_from_the_core's_middle": 3.9, "side": "away from the extra half-plane (stretched)", "clean_site's_Voronoi_volume_percent_over_the_crystal's": 4.1, "clean_site's_neighbours": {"Se": 4}, "nearest_atoms": "4 Se at 2.61–2.68 Å", "ang_off_its_site": 0.03, "host_atoms_that_moved_over_0.3_bonds": 0, "Lowdin_charge_e": 1.27, "moment_added_to_the_cell_muB": 0.0, "atoms": ["Cd 0.00 0.00 0.00", "Se 1.29 -0.81 2.12", "Se 1.28 -0.83 -2.13", "Se -2.49 -0.75 -0.39", "Se 0.26 2.65 0.31", "Zn -3.61 0.04 1.61", "Zn 1.18 -3.28 1.95", "Zn -2.37 -3.24 -0.27", "Zn 0.03 0.02 4.04", "Zn 0.03 0.01 -4.05", "Zn 1.18 -3.29 -2.10", "Zn 3.59 0.03 -1.94", "Zn 1.48 3.43 -1.71", "Zn -1.81 3.66 0.85", "Zn 3.61 0.03 2.12", "Se -2.32 -0.69 3.64", "Zn -3.63 0.03 -2.45", "Zn 1.48 3.43 2.34"]}, "in_the_perfect_crystal": {"nearest_atoms": "4 Se at 2.61 Å", "ang_off_its_site": 0.0, "host_atoms_that_moved_over_0.3_bonds": 0, "Lowdin_charge_e": 1.27, "moment_added_to_the_cell_muB": 0.0, "relaxation_volume_from_the_cell's_pressure_ang3": 11.0, "atoms": ["Cd 0.00 0.00 0.00", "Se 1.24 -0.87 -2.13", "Se 1.24 -0.87 2.13", "Se -2.46 -0.87 0.00", "Se 0.00 2.61 0.00", "Zn 0.00 0.00 -4.05", "Zn 0.00 0.00 4.05", "Zn -3.51 0.00 -2.03", "Zn -1.17 3.31 -2.03", "Zn 2.34 3.31 0.00", "Zn -3.51 0.00 2.03", "Zn -1.17 3.31 2.03", "Zn -2.34 -3.31 0.00", "Zn 3.51 0.00 -2.02", "Zn 3.51 0.00 2.03", "Zn 1.17 -3.31 -2.02", "Zn 1.17 -3.31 2.03"]}}, "run_times": ["r²SCAN relaxation of the host alone in the dipole's cell, with a search for lower electronic states, in our DFT code (576 atoms): 45 s on one H100.", "a search of a defect's sites and shapes, with the learned potential PET-MAD, 2 runs (576 atoms): 172 to 266 s each on 16 vCPUs (AMD EPYC 9755).", "r²SCAN relaxation of the defect in the dipole's cell, with a search for lower electronic states, in our DFT code, 17 runs (576 atoms): 43 to 305 s each on one H100.", "relaxations with a learned potential, and not DFT, 7 runs (576 atoms): 3 to 9 s each on one shared H100.", "r²SCAN relaxation of the host after the guest has left, in the dipole's cell, with a search for lower electronic states, in our DFT code, 3 runs (576 atoms): 56 to 60 s each on one H100.", "HSE06 single point of the defect in the dipole's cell, with a search for lower electronic states, in our DFT code, 3 runs (576 atoms): 99 to 116 s each on one H100.", "HSE06 single point of the host alone in the dipole's cell, with a search for lower electronic states, in our DFT code (576 atoms): 102 s on one H100.", "r²SCAN relaxation of carriers that the clean core traps, in the dipole's cell, with a search for lower electronic states, in our DFT code, 6 runs (576 atoms): 46 to 294 s each on one H100.", "HSE06 single point of carriers that the clean core traps, in the dipole's cell, with a search for lower electronic states, in our DFT code (576 atoms): 100 s on one H100.", "dielectric-dependent r²SCAN hybrid single point of the defect in the dipole's cell, with a search for lower electronic states, in our DFT code (576 atoms): 148 s on one H100.", "dielectric-dependent r²SCAN hybrid single point of the host alone in the dipole's cell, with a search for lower electronic states, in our DFT code (576 atoms): 134 s on one H100.", "r²SCAN relaxation of the host alone in the perfect supercell, with a search for lower electronic states, in our DFT code (576 atoms): 46 s on one H100.", "r²SCAN relaxation of the defect in the perfect supercell, with a search for lower electronic states, in our DFT code, 4 runs (576 atoms): 43 to 53 s each on one H100.", "HSE06 single point of the defect in the perfect supercell, with a search for lower electronic states, in our DFT code (576 atoms): 107 s on one H100.", "HSE06 single point of the host alone in the perfect supercell, with a search for lower electronic states, in our DFT code (576 atoms): 96 s on one H100.", "dielectric-dependent r²SCAN hybrid single point of the defect in the perfect supercell, with a search for lower electronic states, in our DFT code (576 atoms): 138 s on one H100.", "dielectric-dependent r²SCAN hybrid single point of the host alone in the perfect supercell, with a search for lower electronic states, in our DFT code (576 atoms): 143 s on one H100."]}